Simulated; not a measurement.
{"formula": "Y2Pd3", "space_group": "Cmce", "property": "Bader charges", "method": {"name": "r²SCAN, with Bader's analysis of the density", "program": "our DFT code", "known_error": "In our tests on over 100 crystals, our DFT code's and VASP's mean charges of an element differed by 0.01 e in the median, and by about 0.3 e at most, in perchlorates, where our DFT code's match a calculation with all the electrons."}, "notes": ["Sites are numbered by element in the order of the structure's list, and are given only where an element's atoms differ by 0.05 e or more.", "A Bader charge is not an oxidation state: in a salt it's usually smaller, and in an alloy it also counts how the atoms share the space.", "Our own script averages the atoms' charges, and gives any maximum of the density on a bond between two like atoms of a non-metal or metalloid to those atoms.", "Electrons between the atoms, as in an electride, count as an atom's unless the density has a maximum there."], "structure": {"cell": {"a": 5.537, "b": 9.011, "c": 8.284}, "sites": [["Y", "8f", 0, 0.1583, 0.4033], ["Pd", "4a", 0, 0, 0], ["Pd", "8e", 0.25, 0.3946, 0.25]], "relaxed_in": "r²SCAN", "starting_structure": "a guess, made by putting other elements into a structure that a learned potential had relaxed, and scaling its cell"}, "values": {"mean_charges_e": {"Y": 1.67, "Pd": -1.11}, "charges_of_unlike_sites_e": {"Pd1": -0.99, "Pd2": -1.18}, "mean_basin_volumes_Å3": {"Y": 16.1, "Pd": 23.7}}, "ground_state": {"method": "r²SCAN", "program": "our DFT code", "energy_above_hull_meV_per_atom": 110, "magnetic_order": "none"}, "notes_on_the_results": {"notes": ["The remaining notes are on the crystal's structure and ground state.", "Another structure of this formula, one from Alexandria in space group Immm, lies 60 meV per atom below the crystal."]}, "run_times": {"this_property": ["Our DFT code, r²SCAN single point with Bader charges (10 atoms, 500 k-points): 22 s on 4 vCPUs (AMD EPYC)."]}}